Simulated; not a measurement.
{"formula": "SbCNS3F6", "space_group": "P-1", "property": "electric field gradients and quadrupole couplings", "method": {"name": "r²SCAN+rVV10", "program": "dft", "known_error": "In our tests on 74 crystals, none a known magnet or with a U, 83 quadrupole couplings lay typically 10% from the measured ones, but small ones can be far off, and in four salts with nearly degenerate d orbitals Fe's Mössbauer splittings were mostly 1.6 to 3 times too large."}, "notes": ["The gradients are for atoms at rest. Vzz is the tensor's principal value of largest size. A coupling is the size of eQVzz/h, for the isotope's tabulated quadrupole moment Q (Stone, IAEA, INDC(NDS)-0833, 2021). A site's number counts its element's sites in the structure's order.", "Spin–orbit coupling is left out, which can move the gradients at and beside Sb. In our tests it moved some heavy elements' by next to nothing, and Bi's in Bi₂Se₃ by over half.", "The gradients are those of the magnetic state, whose order, uneven filling of the orbitals or slight distortion can give a site a gradient or an asymmetry that the structure's symmetry forbids. Where it makes a site's atoms differ, the largest is given. An NQR line leaves out the hyperfine field of that order, which would split it.", "The remaining notes are on the crystal's structure and ground state.", "A non-collinear magnetic order, of which none was calculated, may be lower.", "r²SCAN+rVV10 can choose the wrong magnetic order, or give one to a crystal that really has none."], "caution": "Some of these results are doubtful; see the notes after them.", "values": {"sites": {"Sb": {"Vzz_1e21_V_per_m2": 2.94, "asymmetry": 0.74, "Vzz_axis": "at 74° to its shortest bond (to F)", "isotope": "121Sb", "quadrupole_coupling_size_MHz": 38.7, "highest_NQR_line_MHz": 10.7}, "C": {"Vzz_1e21_V_per_m2": -1.68, "asymmetry": 0.05}, "N": {"Vzz_1e21_V_per_m2": -7.5, "asymmetry": 0.19, "isotope": "14N", "quadrupole_coupling_size_MHz": 3.71, "highest_NQR_line_MHz": 2.95}, "S1": {"Vzz_1e21_V_per_m2": 23.1, "asymmetry": 0.68, "isotope": "33S", "quadrupole_coupling_size_MHz": 38.8, "highest_NQR_line_MHz": 20.8}, "S2": {"Vzz_1e21_V_per_m2": 19.4, "asymmetry": 0.79, "isotope": "33S", "quadrupole_coupling_size_MHz": 32.5, "highest_NQR_line_MHz": 17.9}, "S3": {"Vzz_1e21_V_per_m2": -19.5, "asymmetry": 0.99, "isotope": "33S", "quadrupole_coupling_size_MHz": 32.8, "highest_NQR_line_MHz": 18.9}, "F1": {"Vzz_1e21_V_per_m2": 15.1, "asymmetry": 0.09}, "F2": {"Vzz_1e21_V_per_m2": 14.8, "asymmetry": 0.06}, "F3": {"Vzz_1e21_V_per_m2": 15.6, "asymmetry": 0.08}, "F4": {"Vzz_1e21_V_per_m2": 15.8, "asymmetry": 0.04}, "F5": {"Vzz_1e21_V_per_m2": 15.8, "asymmetry": 0.08}, "F6": {"Vzz_1e21_V_per_m2": 14.8, "asymmetry": 0.08}}}, "structure": {"cell": {"a": 5.178, "b": 8.153, "c": 9.207, "alpha": 98.59, "beta": 93.81, "gamma": 106.04}, "sites": [["Sb", "2i", 0.0185, 0.1506, 0.2696], ["C", "2i", 0.4921, 0.4548, 0.9251], ["N", "2i", 0.3435, 0.4841, 0.82], ["S", "2i", 0.3274, 0.3931, 0.6526], ["S", "2i", 0.3184, 0.6928, 0.1028], ["S", "2i", 0.4123, 0.7609, 0.3256], ["F", "2i", 0.0258, 0.9169, 0.2192], ["F", "2i", 0.0303, 0.3867, 0.3293], ["F", "2i", 0.1467, 0.9023, 0.5597], ["F", "2i", 0.1854, 0.2091, 0.1009], ["F", "2i", 0.3228, 0.9036, 0.8404], ["F", "2i", 0.3628, 0.2071, 0.3845]], "relaxed_in": "r²SCAN+rVV10", "starting_structure": "a measured one from the Crystallography Open Database"}, "ground_state": {"method": "r²SCAN+rVV10", "program": "dft", "energy_above_hull_meV_per_atom": 87, "magnetic_order": "antiferromagnetic"}, "notes_on_the_results": {"notes": ["By Löwdin's projections, Sb's p orbital along the axis of Vzz holds 0.49 electrons, and the two across it 0.49 each on average. These counts move charge from anions to cations, so they compare only between sites with like neighbours, and to about 0.03 electron. In our tests an imbalance of under 0.2 electron followed the gradient poorly.", "Where the asymmetry is near 1, Vzz's sign and axis say little.", "The remaining notes are on the crystal's structure and ground state.", "Its volume ends 8% smaller and its cell's a ends 8% shorter than in the measured structure from which it began. The calculation leaves out thermal and zero-point expansion.", "Where a spin is spread over several atoms, as here, the gap in r²SCAN+rVV10 was typically about half of HSE06's in our tests."]}, "run_times": {"this_property": ["r²SCAN+rVV10 single point with electric field gradients (48 atoms, 60 k-points, spin-polarised): 4.4 min on 16 vCPUs (Intel Xeon).", "r²SCAN+rVV10 single point (48 atoms, 60 k-points, spin-polarised): 3.2 min on 16 vCPUs (AMD EPYC).", "Together these used 2.0 vCPU-hours."]}}